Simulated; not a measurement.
{"material": "amorphous Al₂O₃", "defect": "Ir in place of Al", "method": "These results are calculated by density functional theory, in the hybrid HSE06 unless a key names another functional. The film is modelled by 6 periodic cells, with no surface, which were chosen from 8 for a low energy and a wide gap. First the learned potential PET-MAD-S 1.6 quenched them from the melt at about 60 K/ps, with springs to keep hot anions from pairing. r²SCAN then aged each by keeping whichever of over 100 local disturbances lowered it, and r²SCAN+rVV10 relaxed it to zero stress. Plain r²SCAN then relaxed its atoms once more. Each site is a random Al atom of a cell. The film only relaxes about the defect, and isn't melted or annealed with it, so an impurity that was there during growth may be bonded otherwise. Our plane-wave PAW DFT code relaxed each charge at fixed volume and spin, first in r²SCAN (500 eV) from distorted starts and from the neighbouring charges' structures, and then in HSE06 (450 eV) from the best of those, at the k-point (¼, ¼, ¼), with Γ too for the band edges. Spin–orbit coupling and zero-point motion are left out. Charged cells have Kumagai and Oba's correction, and vertical levels that of Gake et al., both in our own code, with the film's dielectric constants from perturbation theory in r²SCAN, at Γ in one to three of its cells.", "known_error": "In our tests, mostly on vacancies, H and main-group guests in oxides and nitrides, a site's thermodynamic level in HSE06 moved by 0.05 eV in VASP at the same structures (root mean square), by 0.2 in a cell four times as large, and by 0.2 with 60% more starts, which moved a mean of six sites by 0.1. Most hardly moved, and a few by 1 eV or more. Those starts moved HSE06's vertical levels by 0.4 eV, and formation energies in both HSE06 and r²SCAN by 0.2, apart from two sites in Si₃N₄. Where we compared them, HSE06's gaps of such cells lay from about 1.5 eV under measured ones (SiO₂ and AlN) to about 1 over (Nb₂O₅), so whether a level near an edge is in a real film's gap isn't settled.", "check_against_measurements": "In HSE06, eleven vertical levels in amorphous oxides were 0.9 eV from measured absorption, photoemission and detrapping energies (root mean square), which misses our bar of 0.6, though an absorption also has the attraction that these leave out. The error in a change was 1.2 eV, against 2.1 for predicting none. HSE06's thermodynamic levels in two silicate glasses failed against redox potentials in melts: under 80% of pairs were in order, and changes were worse than predicting none. A melt compensates each charge and these cells don't, and the errors follow the defect's charge, by about 1 eV for each unit.", "definitions": "A level is the Fermi level at which two relaxed charges are equal in energy, whatever barrier lies between them. A vertical level keeps the atoms of its first charge, and has no attraction between electron and hole. Each method's edges are its own highest filled and lowest empty levels of the same cell with nothing added. They can be tail states, and they and the film's own traps can lie on the miscoordinated atoms that a fast quench leaves. U is the level at which a charge gains an electron less that at which it loses one. It is given only at sites where every carrier is on or beside the defect, and the spin on the Ir changes in both steps with no bond between anions made or broken, so its mean needn't be the difference of the mean levels. A carrier counts as spread if under about half of it lies in a sphere of 15 atoms' volume. So small a cell can't hold a shallow, hydrogen-like state. A state with no unpaired electron is spin-restricted. Each method has its own state of each charge, which is the lowest that it found, except that one with a spread carrier has to be 0.7 eV lower to count, and one with a carrier trapped elsewhere 0.5 eV. Charges that weren't tried can be lower, as the film itself can trap further carriers. A bond is any contact within 0.45 Å of the covalent radii's sum that no third atom bridges at over 80°. Formation energies have the Fermi level at the method's own valence edge, and exchange atoms with fcc Ir and fcc Al. They leave out what the glass itself gained, where undoing the defect shows a gain. If the Ir held all the change, its formal valence would be the charge plus 3.", "charges_tried": ["+2", "+1", "0", "−1", "−2"], "sites": 6, "levels": [{"charges": "+2/+1", "above_valence_edge_in_hse06_ev": {"mean": 0.75, "standard_deviation": 0.38, "sites": 6}, "below_conduction_edge_in_hse06_ev": {"mean": 4.71, "standard_deviation": 0.42, "sites": 6}, "above_valence_edge_by_site_in_hse06_ev": [0.92, 0.26, 1.16, 0.36, 1.12, 0.69], "above_valence_edge_in_r2scan_ev": {"mean": 0.11, "standard_deviation": 0.35, "sites": 6}}, {"charges": "+1/0", "above_valence_edge_in_hse06_ev": {"mean": 2.04, "standard_deviation": 0.15, "sites": 6}, "below_conduction_edge_in_hse06_ev": {"mean": 3.42, "standard_deviation": 0.15, "sites": 6}, "above_valence_edge_by_site_in_hse06_ev": [2.18, 1.87, 2.24, 2.07, 1.93, 1.97], "above_valence_edge_in_r2scan_ev": {"mean": 1.33, "standard_deviation": 0.18, "sites": 6}}, {"charges": "0/−1", "above_valence_edge_in_hse06_ev": {"mean": 3.66, "standard_deviation": 0.28, "sites": 6}, "below_conduction_edge_in_hse06_ev": {"mean": 1.81, "standard_deviation": 0.36, "sites": 6}, "above_valence_edge_by_site_in_hse06_ev": [3.62, 3.32, 3.49, 4.06, 3.93, 3.52], "above_valence_edge_in_r2scan_ev": {"mean": 2.77, "standard_deviation": 0.24, "sites": 6}}, {"charges": "−1/−2", "above_valence_edge_in_hse06_ev": {"mean": 4.22, "standard_deviation": 0.38, "sites": 6}, "below_conduction_edge_in_hse06_ev": {"mean": 1.24, "standard_deviation": 0.42, "sites": 6}, "above_valence_edge_by_site_in_hse06_ev": [3.89, 4.85, 4.01, 4.22, 3.9, 4.47], "above_valence_edge_in_r2scan_ev": {"mean": 3.33, "standard_deviation": 0.34, "sites": 6}}, {"charges": "0/−2", "above_valence_edge_in_hse06_ev": {"mean": 3.94, "standard_deviation": 0.16, "sites": 6}, "below_conduction_edge_in_hse06_ev": {"mean": 1.52, "standard_deviation": 0.26, "sites": 6}, "above_valence_edge_by_site_in_hse06_ev": [3.75, 4.08, 3.75, 4.14, 3.91, 4.0], "above_valence_edge_in_r2scan_ev": {"mean": 3.05, "standard_deviation": 0.17, "sites": 6}}], "vertical_levels": [{"from_charge": "+2", "to_charge": "+1", "above_valence_edge_in_hse06_ev": {"mean": 2.2, "standard_deviation": 0.56, "sites": 6}, "below_conduction_edge_in_hse06_ev": {"mean": 3.26, "standard_deviation": 0.57, "sites": 6}, "above_valence_edge_by_site_in_hse06_ev": [2.77, 1.45, 2.52, 1.65, 2.71, 2.1]}, {"from_charge": "+1", "to_charge": "+2", "above_valence_edge_in_hse06_ev": {"mean": -0.49, "standard_deviation": 0.24, "sites": 6}, "below_conduction_edge_in_hse06_ev": {"mean": 5.95, "standard_deviation": 0.29, "sites": 6}, "above_valence_edge_by_site_in_hse06_ev": [-0.47, -0.82, -0.18, -0.63, -0.26, -0.58], "notes_on_hse06": ["At all 6 sites it lies within the valence band."]}, {"from_charge": "+1", "to_charge": "0", "above_valence_edge_in_hse06_ev": {"mean": 3.4, "standard_deviation": 0.27, "sites": 6}, "below_conduction_edge_in_hse06_ev": {"mean": 2.06, "standard_deviation": 0.32, "sites": 6}, "above_valence_edge_by_site_in_hse06_ev": [3.45, 3.13, 3.65, 3.23, 3.78, 3.16]}, {"from_charge": "0", "to_charge": "+1", "above_valence_edge_in_hse06_ev": {"mean": 0.77, "standard_deviation": 0.24, "sites": 6}, "below_conduction_edge_in_hse06_ev": {"mean": 4.69, "standard_deviation": 0.23, "sites": 6}, "above_valence_edge_by_site_in_hse06_ev": [1.03, 0.43, 0.89, 0.97, 0.56, 0.75]}, {"from_charge": "0", "to_charge": "−1", "above_valence_edge_in_hse06_ev": {"mean": 5.29, "standard_deviation": 0.55, "sites": 6}, "below_conduction_edge_in_hse06_ev": {"mean": 0.17, "standard_deviation": 0.64, "sites": 6}, "above_valence_edge_by_site_in_hse06_ev": [5.21, 4.5, 4.88, 6.03, 5.54, 5.57], "notes_on_hse06": ["At 3 of the 6 sites it lies within the conduction band."]}, {"from_charge": "−1", "to_charge": "0", "above_valence_edge_in_hse06_ev": {"mean": 1.97, "standard_deviation": 0.16, "sites": 6}, "below_conduction_edge_in_hse06_ev": {"mean": 3.49, "standard_deviation": 0.19, "sites": 6}, "above_valence_edge_by_site_in_hse06_ev": [1.83, 2.16, 2.15, 1.96, 1.78, 1.95]}, {"from_charge": "−1", "to_charge": "−2", "above_valence_edge_in_hse06_ev": {"mean": 6.06, "standard_deviation": 0.24, "sites": 6}, "below_conduction_edge_in_hse06_ev": {"mean": -0.6, "standard_deviation": 0.27, "sites": 6}, "above_valence_edge_by_site_in_hse06_ev": [5.83, 6.5, 6.0, 6.17, 5.91, 5.97], "notes_on_hse06": ["At all 6 sites it lies within the conduction band."]}, {"from_charge": "−2", "to_charge": "−1", "above_valence_edge_in_hse06_ev": {"mean": 2.48, "standard_deviation": 0.33, "sites": 6}, "below_conduction_edge_in_hse06_ev": {"mean": 2.99, "standard_deviation": 0.41, "sites": 6}, "above_valence_edge_by_site_in_hse06_ev": [2.58, 2.16, 2.14, 2.68, 2.33, 2.97]}], "u_by_charge_in_hse06_ev": {"+1": {"mean": 1.29, "standard_deviation": 0.33, "sites": 6}, "0": {"mean": 1.61, "standard_deviation": 0.31, "sites": 6}, "−1": {"mean": 0.57, "standard_deviation": 0.58, "sites": 6}}, "states_in_hse06": [{"charge": "+2", "sites_by_where_its_carriers_lie": {"on or beside the defect": 6}, "sites_where_it_is_the_lowest_of_the_charges_tried_somewhere_in_the_gap": 6, "sites_by_unpaired_electrons": {"0": 4, "2": 2}, "sites_by_element_with_most_spin": {"Ir": 2}, "spin_on_the_added_Ir_where_the_state_has_unpaired_electrons": {"mean": 1.07, "standard_deviation": 0.12, "sites": 2}, "bonds_of_the_added_Ir": {"O": {"mean_number": 5.3, "mean_length_angstrom": 1.95}}, "formation_energy_in_r2scan_ev": {"mean": 7.07, "standard_deviation": 0.23, "sites": 6}}, {"charge": "+1", "sites_by_where_its_carriers_lie": {"on or beside the defect": 6}, "sites_where_it_is_the_lowest_of_the_charges_tried_somewhere_in_the_gap": 6, "sites_by_unpaired_electrons": {"1": 6}, "sites_by_element_with_most_spin": {"Ir": 6}, "spin_on_the_added_Ir_where_the_state_has_unpaired_electrons": {"mean": 0.61, "standard_deviation": 0.04, "sites": 6}, "bonds_of_the_added_Ir": {"O": {"mean_number": 5.3, "mean_length_angstrom": 2.0}}, "formation_energy_in_r2scan_ev": {"mean": 7.18, "standard_deviation": 0.14, "sites": 6}}, {"charge": "0", "sites_by_where_its_carriers_lie": {"on or beside the defect": 6}, "sites_where_it_is_the_lowest_of_the_charges_tried_somewhere_in_the_gap": 6, "sites_by_unpaired_electrons": {"0": 4, "2": 2}, "sites_by_element_with_most_spin": {"Ir": 2}, "spin_on_the_added_Ir_where_the_state_has_unpaired_electrons": {"mean": 1.44, "standard_deviation": 0.01, "sites": 2}, "bonds_of_the_added_Ir": {"O": {"mean_number": 5.2, "mean_length_angstrom": 2.05}}, "formation_energy_in_r2scan_ev": {"mean": 8.51, "standard_deviation": 0.3, "sites": 6}}, {"charge": "−1", "sites_by_where_its_carriers_lie": {"on or beside the defect": 6}, "sites_where_it_is_the_lowest_of_the_charges_tried_somewhere_in_the_gap": 5, "sites_by_unpaired_electrons": {"1": 6}, "sites_by_element_with_most_spin": {"Ir": 6}, "spin_on_the_added_Ir_where_the_state_has_unpaired_electrons": {"mean": 0.77, "standard_deviation": 0.05, "sites": 6}, "bonds_of_the_added_Ir": {"O": {"mean_number": 4.7, "mean_length_angstrom": 2.1}, "Al": {"mean_number": 0.2, "mean_length_angstrom": 3.05}}, "formation_energy_in_r2scan_ev": {"mean": 11.28, "standard_deviation": 0.38, "sites": 6}}, {"charge": "−2", "sites_by_where_its_carriers_lie": {"on or beside the defect": 6}, "sites_where_it_is_the_lowest_of_the_charges_tried_somewhere_in_the_gap": 6, "sites_by_unpaired_electrons": {"0": 3, "2": 3}, "sites_by_element_with_most_spin": {"Ir": 3}, "spin_on_the_added_Ir_where_the_state_has_unpaired_electrons": {"mean": 1.5, "standard_deviation": 0.06, "sites": 3}, "bonds_of_the_added_Ir": {"O": {"mean_number": 3.8, "mean_length_angstrom": 2.12}, "Al": {"mean_number": 0.8, "mean_length_angstrom": 2.59}}, "formation_energy_in_r2scan_ev": {"mean": 14.61, "standard_deviation": 0.22, "sites": 6}}], "film": {"cells": 6, "atoms_in_a_cell": {"Al": 44, "O": 66}, "atoms_of_all_its_cells_by_number_of_bonds_in_r2scan": {"Al": {"4": 123, "5": 122, "6": 19}, "O": {"2": 13, "3": 342, "4": 41}}, "density_in_r2scan_rvv10_g_per_cm3": 3.18, "static_dielectric_constant_in_r2scan": 7.95, "electronic_dielectric_constant_in_r2scan": 2.79, "gap_in_hse06_ev": 5.46, "gap_in_r2scan_ev": 4.36, "cells_found_to_trap_one_hole_stably_with_nothing_added_in_hse06": "6 of 6", "level_of_that_hole_above_valence_edge_in_hse06_ev": {"mean": 0.62, "standard_deviation": 0.25, "sites": 6}, "cells_found_to_trap_one_electron_stably_with_nothing_added_in_hse06": "0 of 6"}, "run_times": ["a batch of r²SCAN relaxations in our DFT code, 138 runs (110 atoms): 11 to 624 s each on 16 vCPUs (AMD EPYC, Intel Xeon).", "a batch of r²SCAN single points in our DFT code, 6 runs (110 atoms): 9 to 12 s each on 16 vCPUs (AMD EPYC).", "a batch of HSE06 relaxations in our DFT code, 49 runs (110 atoms): 43 to 807 s each on 16 vCPUs (AMD EPYC).", "a batch of HSE06 single points in our DFT code, 12 runs (110 atoms): 19 to 3,372 s each on 16 vCPUs (AMD EPYC, Intel Xeon)."]}